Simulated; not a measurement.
{"formula": "Pb5(PO4)3F", "space_group": "P6_3/m", "property": "electric field gradients and quadrupole couplings", "method": {"name": "r²SCAN", "program": "dft", "known_error": "In our tests on 74 crystals, 83 quadrupole couplings of various elements lay typically 10% from the measured ones, and within 25% four times in five, though small ones can be far off."}, "notes": ["The gradients are for atoms at rest. Vzz is the tensor's principal value of largest size. A coupling is the size of eQVzz/h, for the isotope's tabulated quadrupole moment Q (Stone, IAEA, INDC(NDS)-0833, 2021). A site's number counts its element's sites in the structure's order.", "Spin–orbit coupling is left out, which can move the gradients at and beside Pb. In our tests it moved some heavy elements' by next to nothing, and Bi's in Bi₂Se₃ by over half.", "We haven't compared a gradient at Pb1 and Pb2 with measurement, so the known error doesn't cover it.", "The remaining notes are on the crystal's structure and ground state.", "The gap in r²SCAN is typically 20 to 30% too narrow, by our tests.", "With spin–orbit coupling a gap in r²SCAN is usually too narrow, so it needn't be nearer the real one than the gap without."], "caution": "Some of these results are doubtful; see the notes after them.", "structure": {"cell": {"a": 9.896, "c": 7.41}, "sites": [["Pb", "4f", "1/3", "2/3", 0.0033], ["Pb", "6h", 0.2491, 0.0008, 0.25], ["P", "6h", 0.403, 0.3706, 0.25], ["O", "6h", 0.1444, 0.6603, 0.25], ["O", "6h", 0.5362, 0.121, 0.25], ["O", "12i", 0.0858, 0.3486, 0.5822], ["F", "2a", 0, 0, 0.25]], "relaxed_in": "r²SCAN", "starting_structure": "a calculated one from the Materials Project"}, "values": {"sites": {"Pb1": {"Vzz_1e21_V_per_m2": -8.59, "asymmetry": 0.0}, "Pb2": {"Vzz_1e21_V_per_m2": -6.52, "asymmetry": 0.66}, "P": {"Vzz_1e21_V_per_m2": -0.95, "asymmetry": 0.82}, "O1": {"Vzz_1e21_V_per_m2": 8.16, "asymmetry": 0.13, "Vzz_axis": "at right angles to c (towards a neighbouring P)", "isotope": "17O", "quadrupole_coupling_size_MHz": 5.05, "highest_NQR_line_MHz": 1.51}, "O2": {"Vzz_1e21_V_per_m2": 7.51, "asymmetry": 0.17, "Vzz_axis": "at right angles to c (towards a neighbouring P)", "isotope": "17O", "quadrupole_coupling_size_MHz": 4.65, "highest_NQR_line_MHz": 1.39}, "O3": {"Vzz_1e21_V_per_m2": 7.63, "asymmetry": 0.23, "Vzz_axis": "towards a neighbouring P", "isotope": "17O", "quadrupole_coupling_size_MHz": 4.72, "highest_NQR_line_MHz": 1.4}, "F": {"Vzz_1e21_V_per_m2": -3.24, "asymmetry": 0.0}}}, "ground_state": {"method": "r²SCAN", "program": "dft", "energy_above_hull_meV_per_atom": 0, "magnetic_order": "none"}, "notes_on_the_results": {"notes": ["By Löwdin's projections, O1's p orbital along the axis of Vzz holds 1.55 electrons, and the two across it 1.77 each on average; O2's p orbital along the axis of Vzz holds 1.56 electrons, and the two across it 1.76 each on average; O3's p orbital along the axis of Vzz holds 1.56 electrons, and the two across it 1.76 each on average. These counts move charge from anions to cations, so they compare only between sites with like neighbours, and to about 0.03 electron. In our tests such counts followed large changes of a gradient, but not always those of about 10%.", "Where the asymmetry is near 1, Vzz's sign and axis say little.", "The remaining notes are on the crystal's structure and ground state.", "The ground state's band edges weren't searched for again with spin–orbit coupling, so its gap with that may be too wide."]}, "run_times": {"this_property": ["r²SCAN single point with electric field gradients (42 atoms, 80 k-points): 14 s on 16 vCPUs (AMD EPYC).", "r²SCAN single point (42 atoms, 80 k-points): 21 s on 16 vCPUs (AMD EPYC).", "Together these used 9.3 vCPU-minutes."]}}